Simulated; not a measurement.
{"formula": "Ba2PdCrO6", "space_group": "P-3m1", "property": "Bader charges", "method": {"name": "r²SCAN, with Bader's analysis of the density", "program": "our DFT code", "known_error": "In our tests on over 100 crystals, our DFT code's and VASP's mean charges of an element differed by 0.01 e in the median, and by about 0.3 e at most, in perchlorates, where our DFT code's match a calculation with all the electrons."}, "notes": ["A Bader charge is not an oxidation state: in a salt it's usually smaller, and in an alloy it also counts how the atoms share the space.", "Our own script averages the atoms' charges, and gives any maximum of the density on a bond between two like atoms of a non-metal or metalloid to those atoms.", "The remaining notes are on the crystal's structure and ground state.", "r²SCAN can choose the wrong magnetic order, or give one to a crystal that really has none."], "caution": "The crystal's structure or ground state is in some doubt; see the notes after the results.", "values": {"mean_charges_e": {"Ba": 1.65, "Pd": 1.33, "Cr": 1.98, "O": -1.1}, "mean_basin_volumes_Å3": {"Ba": 23.2, "Pd": 10.6, "Cr": 6.7, "O": 13.0}}, "structure": {"cell": {"a": 5.739, "c": 4.968}, "sites": [["Ba", "2d", "1/3", "2/3", 0.2452], ["Pd", "1a", 0, 0, 0], ["Cr", "1b", 0, 0, 0.5], ["O", "6i", 0.1531, 0.8469, 0.7377]], "relaxed_in": "r²SCAN", "starting_structure": "a calculated one from the Alexandria database"}, "ground_state": {"method": "r²SCAN", "program": "our DFT code", "energy_above_hull_meV_per_atom": 160, "magnetic_order": "ferromagnetic", "kind_of_order_is_decided_in_this_method": false}, "notes_on_the_results": {"notes": ["The remaining notes are on the crystal's structure and ground state.", "The magnetic order is undecided, since the lowest states are too close to rank with confidence.", "The gap depends on the order: in r²SCAN and on the same k-points, another state, with opposed spins and no net moment, has a gap that is 0.11 eV wider.", "Without a U, the gap in r²SCAN of a compound with moments on an open d shell can be several times too narrow."]}, "run_times": {"this_property": ["Our DFT code, r²SCAN single point with Bader charges (10 atoms, 384 k-points, spin-polarised): 32 s on 4 vCPUs (AMD EPYC)."]}}